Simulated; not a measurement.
{"formula": "SrCd3O4", "space_group": "Cmmm", "property": "electric field gradients and quadrupole couplings", "method": {"name": "r²SCAN", "program": "dft", "known_error": "In our tests on 74 crystals, 83 quadrupole couplings of various elements lay typically 10% from the measured ones, and within 25% four times in five, though small ones can be far off."}, "notes": ["The gradients are for atoms at rest. Vzz is the tensor's principal value of largest size. A coupling is the size of eQVzz/h, for the isotope's tabulated quadrupole moment Q (Stone, IAEA, INDC(NDS)-0833, 2021). A site's number counts its element's sites in the structure's order.", "The remaining notes are on the crystal's structure and ground state.", "The gap of an oxide of Zn, Cd, In or tetravalent Sn in r²SCAN is often half the real one."], "caution": "Some of these results are doubtful; see the notes after them.", "values": {"sites": {"Sr": {"Vzz_1e21_V_per_m2": 1.9, "asymmetry": 0.96, "isotope": "87Sr", "quadrupole_coupling_size_MHz": 14.0, "highest_NQR_line_MHz": 2.15}, "Cd1": {"Vzz_1e21_V_per_m2": 2.1, "asymmetry": 0.22}, "Cd2": {"Vzz_1e21_V_per_m2": 1.73, "asymmetry": 0.91}, "O1": {"Vzz_1e21_V_per_m2": 5.01, "asymmetry": 0.17, "Vzz_axis": "along b (towards a neighbouring Cd)", "isotope": "17O", "quadrupole_coupling_size_MHz": 3.1, "highest_NQR_line_MHz": 0.924}, "O2": {"Vzz_1e21_V_per_m2": -4.65, "asymmetry": 0.11, "Vzz_axis": "along b (along its bonds to Cd and Sr)", "isotope": "17O", "quadrupole_coupling_size_MHz": 2.88, "highest_NQR_line_MHz": 0.862}}}, "structure": {"cell": {"a": 6.768, "b": 9.601, "c": 3.43}, "sites": [["Sr", "2a", 0, 0, 0], ["Cd", "2b", 0.5, 0, 0], ["Cd", "4f", 0.25, 0.25, 0.5], ["O", "4h", 0.2612, 0, 0.5], ["O", "4i", 0, 0.2567, 0]], "relaxed_in": "r²SCAN", "starting_structure": "a calculated one, made by putting other elements into a structure from the Materials Project or the Crystallography Open Database and relaxing it with the learned potential PET-OMat"}, "ground_state": {"method": "r²SCAN", "program": "dft", "energy_above_hull_meV_per_atom": 22, "magnetic_order": "none"}, "notes_on_the_results": {"notes": ["By Löwdin's projections, O1's p orbital along the axis of Vzz holds 1.68 electrons, and the two across it 1.76 each on average; O2's p orbital along the axis of Vzz holds 1.79 electrons, and the two across it 1.72 each on average. These counts move charge from anions to cations, so they compare only between sites with like neighbours, and to about 0.03 electron. In our tests an imbalance of under 0.2 electron followed the gradient poorly.", "Where the asymmetry is near 1, Vzz's sign and axis say little."]}, "run_times": {"this_property": ["r²SCAN single point with electric field gradients (8 atoms, 336 k-points): 11 s on 4 vCPUs (Intel Xeon).", "r²SCAN single point (8 atoms, 336 k-points): 17 s on 4 vCPUs (Intel Xeon).", "Together these used 1.9 vCPU-minutes."]}}